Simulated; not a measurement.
{"formula": "Ag3ZnGa6", "space_group": "P-3m1", "property": "orbital make-up of the electronic states", "method": {"name": "r²SCAN, with Löwdin's projections of the states", "program": "our DFT code", "known_error": "In our tests on 61 crystals, our DFT code and VASP agreed within 0.05 eV on a centre and 1 point on a share nine times in ten, but another choice of orbitals often changes a share by 10 to 60% of itself, and typically moves a centre by 0.1 eV, or by 0.3 for an early metal's d and 0.7 for a metal's p."}, "notes": ["Our DFT code projects the states on free atoms' orbitals, made orthogonal by Löwdin's method, and our own script averages over energy, so counts and shares are approximate.", "A shell's centre is the mean energy of the middle 80% of its filled states, over all its element's atoms, and its marks are the means around their 10% and 90% points. Its count includes its share of the bonds, so a formally empty shell has one too.", "In our tests against measurement (in arXiv:1505.05245 and arXiv:2007.11150), r²SCAN put the d states of Zn and Cd 1.6 to 3.2 eV too high.", "Energies are from the Fermi level, and states are counted down to −12 eV, or −17 for Zn 3d, Ga 4s and Ga 4p. A shell may have gaps between its marks, so its centre is a mean and needn't be a level. Weight in a distant band can pull a mark far out, and the centre too.", "Densities of states are of both spins, and are converged to about 5%, except beside narrow peaks and in dips. Those at the Fermi level are averaged over about 0.1 eV, so beside a steep edge they take in its tail.", "The rest of the states lies in shells that aren't named, such as most elements' outer s, or in no orbital, as between the atoms. Most metals' empty p shells aren't projected on, so their neighbours' counts and shares take in part of that weight."], "values": {"filled_shells": {"Ag 4d": {"electrons_per_atom": 9.8, "centre_eV": -5.48, "lower_mark_eV": -6.7, "upper_mark_eV": -4.2}, "Zn 3d": {"electrons_per_atom": 10.0, "centre_eV": -7.91, "lower_mark_eV": -8.3, "upper_mark_eV": -7.5}, "Ga 4s": {"electrons_per_atom": 1.3, "centre_eV": -5.9, "lower_mark_eV": -10.1, "upper_mark_eV": -1.3}, "Ga 4p": {"electrons_per_atom": 2.2, "centre_eV": -4.15, "lower_mark_eV": -8.9, "upper_mark_eV": -0.7}}, "states_at_the_fermi_level_per_eV_per_atom": 0.28, "mean_states_per_eV_per_atom_in_ranges_from_the_fermi_level": {"−1.5 to 0 eV": 0.3, "−0.3 to 0 eV": 0.31, "0 to 0.3 eV": 0.28, "0 to 1.5 eV": 0.32}, "shares_at_the_fermi_level_percent": {"Ga 4p": 61, "Ga 4s": 20, "Ag 4d": 6, "Zn 3d": 1, "the rest": 13}, "states_at_the_fermi_level_per_eV_per_atom_of_its_element": {"Ag 4d": 0.052, "Zn 3d": 0.016, "Ga 4s": 0.095, "Ga 4p": 0.29}}, "structure": {"cell": {"a": 3.033, "c": 21.256}, "sites": [["Ag", "1a", 0, 0, 0], ["Ag", "2c", 0, 0, 0.3019], ["Zn", "1b", 0, 0, 0.5], ["Ga", "2d", "1/3", "2/3", 0.1007], ["Ga", "2d", "1/3", "2/3", 0.4044], ["Ga", "2d", "1/3", "2/3", 0.7991]], "relaxed_in": "r²SCAN", "starting_structure": "a calculated one from the Alexandria database"}, "ground_state": {"method": "r²SCAN", "program": "our DFT code", "energy_above_hull_meV_per_atom": 81, "magnetic_order": "none"}, "notes_on_the_results": {"notes": ["Within 1.5 eV of the Fermi level the density of states, per eV and atom and averaged over about 0.1 eV, is highest (0.36) at +1.20 eV. Within 1.5 eV of the Fermi level it is lowest (0.28) at −0.40 eV."]}, "run_times": {"this_property": ["Our DFT code, r²SCAN single point with density of states (10 atoms, 507 k-points, 2,500-point k-mesh for the density of states): 21 s on 16 vCPUs (AMD EPYC)."]}}